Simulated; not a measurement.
{"formula": "Cs2RbMn2Cl7", "space_group": "I4/mmm", "property": "relaxed structure and formation energy", "method": {"name": "r²SCAN+U+rVV10 (U = 1.7 eV on Mn)", "program": "dft", "known_error": "On oxides and halides with a U in our tests, it missed measured formation enthalpies by 0.03 eV per atom and volumes by 2% on average. Its competing phases and elements may have used any of our builds. Put on one zero, their energies agreed within 0.13 meV per atom in nine of ten, but about one magnetic run in fifty ended in another state."}, "notes": ["A learned potential took the relaxation's first steps, and DFT finished it. No distortion of lower symmetry was looked for, except any that an order of spins or orbitals brings, so the crystal may be unstable against one.", "The hull is built from a list of measured and predicted phases of these elements, in the same method. Most of those were relaxed by a learned potential and then loosely by DFT, which in a few left the potential's cell as it was.", "The energies of the metals with a U, and of O₂, F₂ and Cl₂, each have a shift that is fitted to measured formation enthalpies.", "A label such as Cl1 counts that element's sites, in the structure's order.", "The formation energy is relative to bcc Cs, bcc Rb, Mn's fitted energy and Cl₂'s fitted energy.", "Our list of phases has no other structure of this formula, so none was compared.", "Its gap is called direct or indirect in the zone of the magnetic cell, which is twice as large as the crystal's primitive cell and folds its bands.", "In our tests on five chlorides and bromides, the gap in r²SCAN with a U was up to 1.5 eV too narrow.", "r²SCAN+U+rVV10 can choose the wrong magnetic order, or give one to a crystal that really has none."], "values": {"formation_energy_eV_per_atom": -2.017, "energy_above_hull_meV_per_atom": 6, "band_gap_eV": 4.73, "gap_is_direct": false, "least_direct_gap_eV": 4.82, "density_g_per_cm3": 3.41, "volume_Å3_per_atom": 28.75, "magnetic_order": "antiferromagnetic", "kind_of_order_is_decided_in_this_method": true, "net_moment_μB_per_formula_unit": 0.0, "dimensions_of_bonding": 3, "is_polar": false, "nearest_neighbours_Å": {"Mn–Cl": 2.51, "Cs–Cl": 3.46, "Rb–Cl": 3.52}, "neighbours": {"Cs": "9 Cl (1 at 3.46, 4 at 3.51 and 4 at 3.59 Å)", "Rb": "12 Cl (8 at 3.52 and 4 at 3.59 Å) [RbCl₁₂ cuboctahedron]", "Mn": "6 Cl (1 at 2.51, 4 at 2.54 and 1 at 2.55 Å) [MnCl₆ octahedron]", "Cl1": "2 Mn at 2.55 Å (180° apart) and 4 Rb at 3.59 Å", "Cl2": "1 Mn at 2.51 Å and 5 Cs (1 at 3.46 and 4 at 3.59 Å)", "Cl3": "2 Mn at 2.54 Å (175° apart), 2 Cs at 3.51 Å and 2 Rb at 3.52 Å"}, "lowest_mixture_of_other_formulas": [{"formula": "CsMnCl3", "space_group": "R-3m", "share_of_atoms": 0.833, "formation_energy_eV_per_atom": -1.982}, {"formula": "RbCl", "space_group": "Pm-3m", "share_of_atoms": 0.167, "formation_energy_eV_per_atom": -2.226, "structure_is_from": "the Materials Project"}], "energy_above_that_mixture_meV_per_atom": 6}, "structure": {"cell": {"a": 5.076, "c": 26.774}, "sites": [["Cs", "4e", 0, 0, 0.182], ["Rb", "2a", 0, 0, 0], ["Mn", "4e", 0, 0, 0.4049], ["Cl", "2b", 0, 0, 0.5], ["Cl", "4e", 0, 0, 0.3113], ["Cl", "8g", 0, 0.5, 0.0912]], "relaxed_in": "r²SCAN+U+rVV10 (U = 1.7 eV on Mn)", "before_relaxation": {"source": "a calculated one from the Alexandria database", "space_group": "I4/mmm", "cell": {"a": 5.157, "c": 27.165}, "sites": [["Cs", "4e", 0, 0, 0.1816], ["Rb", "2a", 0, 0, 0], ["Mn", "4e", 0, 0, 0.4056], ["Cl", "2b", 0, 0, 0.5], ["Cl", "4e", 0, 0, 0.3135], ["Cl", "8g", 0, 0.5, 0.0914]]}}, "notes_on_the_results": {"notes": ["Through its 6 Cl, Mn shares corners with 5 Mn (Mn–Cl–Mn 175 to 180°). That count leaves out Cs and Rb.", "The RbCl in the mixture lies 5 meV per atom below its usual form, which is in space group Fm-3m (COD 9009736).", "Occupations of the d shells' natural orbitals, out of 1 for each spin, with U = 1.7 eV on Mn: Mn, majority 1.00 × 3, 0.99 × 2 and minority 0.10, 0.09, 0.03 × 3."]}, "run_times": {"relaxation_and_ground_state": ["The learned potential PET-OMat, first guess at the structure, which DFT may not use (12 atoms): 6 s on 4 vCPUs (AMD EPYC).", "r²SCAN+U+rVV10 single point, 7 runs (spin-polarised): from 12 s (12 atoms, 25 k-points, light settings) to 26 s (24 atoms, 16 k-points, light settings) on 4 vCPUs (Intel Xeon), summing to 2.1 min.", "r²SCAN+U+rVV10 single point, 6 runs (spin-polarised): from 7 s (12 atoms, 128 k-points) to 31 s (24 atoms, 64 k-points) on 16 vCPUs (Intel Xeon), summing to 89 s.", "r²SCAN+U+rVV10 relaxation (12 atoms, 25 k-points, spin-polarised, 5 steps): 14 s on 16 vCPUs (Intel Xeon).", "r²SCAN+U+rVV10 single point with band energies, 2 runs (24 atoms, 64 k-points, spin-polarised): 52 s (bands at 33 k-points) and 62 s (bands at 34 k-points) on 16 vCPUs (Intel Xeon).", "Together these used 67 vCPU-minutes."]}}